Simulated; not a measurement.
{"material": "amorphous SiO₂/largely crystalline HfO₂ with an oxide layer of 50% Mg and 50% Th", "family": "dipole layers between amorphous silica and largely crystalline hafnia", "design": {"dopant": "Th", "codopant": "Mg", "share": 50}, "added_cations_1e14_per_cm2": {"Mg": 3.63, "Th": 3.63}, "method": "Learned potentials made this structure. NEP89 quenched the two films, and PET-MAD relaxed them, and then, with every mass set to 25 u, melted the middle of the stack at 5000 K, held it at 3200 K for 4.5 ps, cooled it to 1400 K in 9 ps and then to 100 K, and relaxed it. r²SCAN at 500 eV (PAW, Γ point, dipole correction) then relaxed it for up to 12 steps, towards 0.12 eV/Å. Atoms tagged 0 stayed where the potentials put them, and those tagged 2 moved as one body. The undoped stacks' and crystalline oxides' values were calculated beforehand in the DFT code, with the same PAW files. A threshold shift is the vacuum step of a blank, which is the same stack with a layer of HfO₂, less this stack's.", "check_against_measurements": "This method missed its check: for six elements, differences between mean shifts were 0.32 V off, where 0.25 was allowed and predicting no change gives 0.44. That supports a large change's direction, and not its size. The other quantities are unchecked. No measured shift was compared for Th.", "limits": "There is no silicon channel, gate metal or fixed charge, and the layer was put at the interface by hand. The potentials have no explicit long-range electrostatics. PET-MAD's energies favour large dipoles more than r²SCAN's do, so it probably exaggerates differences between layers. The slab's free faces can set its gap. The melt's height is fixed by an assumed volume for each oxide, which the added thickness mostly repeats.", "note": "This is one small glass. Its step scatters from glass to glass by 0.6 to 1.2 V, depending on the layer, so only the mean of many is a prediction. A state's shares are as the DFT code divides it among the atoms, and another division would give other shares.", "zero_of_the_shifts": "The blank only adds HfO₂ to HfO₂, which should shift nothing, yet its vacuum step lies 0.26 ± 0.05 V from that of the stack with no layer, for an unknown cause. So the zero of these shifts is unsure by about that much, and those from the blank were mostly more negative than the measured ones.", "threshold_shift_of_all_cells_V": {"mean": -0.279, "standard_error": 0.066, "cells": 128, "mean_from_the_stack_with_no_layer": -0.014}, "r2SCAN": {"vacuum_step_hafnia_less_silica_eV": -0.84, "slab_gap_eV": 3.688, "highest_filled_state_shares": {"O": 0.95, "Si": 0.0, "Hf": 0.05, "Th": 0.0, "Mg": 0.0}, "lowest_empty_state_shares": {"O": 0.49, "Si": 0.0, "Hf": 0.5, "Th": 0.0, "Mg": 0.01}, "threshold_shift_V": -0.25, "largest_force_left_eV_per_angstrom": 0.106, "dopants": {"Mg": {"effective_coordination_number": 4.07, "oxygen_bond_angstrom": 2.041, "share_of_its_oxygens_on_Si": 0.53, "share_of_its_oxygens_on_Hf": 0.47}, "Th": {"effective_coordination_number": 6.06, "oxygen_bond_angstrom": 2.35, "share_of_its_oxygens_on_Si": 0.55, "share_of_its_oxygens_on_Hf": 0.45}}, "Si_O_Si_bridges": 39, "oxygens_on_one_Si": 18, "O_O_bonds": 0}, "structure_from_the_learned_potentials": {"cell_angstrom": [10.5, 10.5, 29.0], "elements": "O O O Si O O Si Si O O O O O O Si O O Si Si O O O Si O O Si Si Si Si O O O Si Si O O O O O O O O O Si O Si O O O O O O Si Si Si O Si O Si O Si O O Si O Si Si O O O O O O O Hf Hf O O O Hf O O O Hf O Hf Hf O O O O Hf O Hf O O Hf O Hf O Hf O O Hf O Hf O O O O O O Hf O O O O Hf Hf Hf O O O O O Hf O Hf O O O Hf Hf Hf O O Hf O Hf O O O O O Th O Mg Th Mg Mg O O O O O O O Th O O Th O O Mg", "tags": "01010100010011000111100111110000001010000111001100110011100000001111001121211112211112222111111121111222212212222111221122211112121121122122112111111111111111111111", "positions_angstrom": [[1.491, 1.993, 8.918], [8.73, 3.544, 11.852], [9.067, 2.102, 5.412], [6.431, 10.278, 15.461], [9.126, 8.83, 7.57], [9.498, 6.121, 11.91], [10.117, 4.784, 8.294], [3.852, 3.66, 6.581], [1.049, 8.034, 7.636], [5.519, 8.34, 10.042], [8.272, 7.332, 5.569], [5.706, 0.946, 8.139], [7.482, 2.184, 9.835], [0.355, 10.15, 9.009], [5.2, 6.271, 7.196], [8.322, 10.027, 5.374], [3.523, 3.583, 8.141], [0.701, 0.932, 9.888], [2.0, 4.75, 11.847], [7.841, 8.015, 11.39], [10.171, 8.596, 12.586], [2.605, 4.09, 5.669], [10.39, 8.672, 8.572], [1.694, 0.445, 11.138], [1.947, 8.923, 13.845], [8.434, 2.027, 11.154], [7.768, 5.774, 15.214], [8.824, 4.951, 10.954], [1.323, 4.971, 6.043], [8.034, 4.657, 5.766], [4.728, 7.453, 6.19], [4.507, 6.543, 8.643], [7.152, 0.854, 8.89], [3.943, 8.838, 6.486], [3.055, 7.695, 10.455], [4.949, 4.838, 6.491], [10.028, 4.671, 9.869], [9.481, 3.463, 7.59], [6.614, 1.457, 5.693], [8.233, 0.871, 7.671], [0.058, 4.29, 5.304], [7.33, 10.119, 9.846], [2.05, 4.169, 10.347], [4.156, 7.996, 9.305], [1.112, 4.947, 7.671], [1.286, 8.006, 6.024], [9.923, 1.526, 10.663], [3.632, 2.129, 10.376], [4.82, 10.1, 6.059], [6.773, 6.34, 7.457], [5.903, 1.244, 14.937], [10.008, 7.848, 9.918], [9.26, 3.594, 5.973], [5.319, 1.043, 6.549], [2.694, 3.01, 9.398], [4.358, 10.383, 11.489], [3.254, 1.013, 11.5], [9.29, 6.03, 7.654], [9.034, 8.709, 5.945], [0.013, 8.662, 5.296], [8.076, 6.075, 6.573], [2.578, 8.879, 5.635], [1.52, 6.485, 5.546], [8.101, 0.973, 6.048], [7.281, 4.817, 16.51], [3.209, 6.899, 11.84], [9.419, 7.72, 11.464], [9.283, 5.576, 14.654], [3.565, 8.89, 8.065], [4.25, 2.17, 6.153], [0.251, 1.312, 14.297], [7.794, 1.051, 12.241], [7.027, 5.433, 22.998], [0.599, 3.628, 15.884], [4.315, 5.67, 23.098], [4.809, 9.687, 19.247], [0.246, 0.348, 17.238], [0.94, 2.433, 18.664], [6.595, 5.197, 14.179], [4.431, 1.767, 23.137], [8.339, 0.318, 23.14], [2.968, 4.065, 19.883], [4.882, 5.095, 18.01], [1.646, 7.937, 18.19], [2.77, 0.666, 15.846], [7.096, 7.36, 22.311], [1.532, 3.626, 21.529], [5.393, 7.383, 23.531], [0.112, 3.55, 23.117], [1.232, 10.468, 19.573], [9.746, 4.696, 18.341], [9.429, 1.215, 15.885], [1.128, 3.947, 12.918], [2.219, 0.891, 17.807], [8.599, 1.352, 20.706], [2.49, 5.719, 14.559], [9.689, 9.14, 22.933], [4.882, 7.611, 18.766], [3.785, 5.888, 19.477], [7.503, 6.654, 18.654], [9.989, 1.117, 19.182], [8.155, 8.118, 23.704], [8.442, 6.243, 21.167], [9.305, 5.17, 22.692], [5.822, 2.017, 21.704], [1.144, 4.151, 17.698], [2.845, 2.177, 22.056], [5.025, 5.457, 21.283], [3.027, 9.415, 17.831], [2.46, 5.083, 22.535], [3.109, 0.059, 23.297], [8.614, 9.074, 21.222], [6.517, 3.939, 21.55], [3.632, 5.234, 12.042], [3.595, 9.745, 20.924], [2.145, 5.926, 18.017], [10.388, 6.83, 23.177], [4.304, 8.997, 22.767], [6.077, 6.7, 17.319], [4.694, 3.009, 18.494], [4.762, 3.717, 23.612], [5.623, 0.078, 23.258], [8.15, 3.357, 22.596], [6.048, 2.661, 17.172], [10.339, 7.858, 18.867], [9.246, 6.341, 19.34], [2.44, 7.277, 20.084], [9.516, 1.862, 22.474], [3.955, 1.157, 18.91], [0.337, 0.412, 23.085], [7.439, 7.215, 15.827], [6.384, 3.124, 15.27], [6.959, 0.177, 21.632], [4.473, 5.745, 14.208], [6.536, 3.682, 19.61], [3.008, 7.41, 22.993], [1.818, 0.281, 21.564], [3.026, 1.601, 12.962], [1.424, 6.888, 21.786], [5.929, 8.831, 21.364], [0.484, 1.934, 21.017], [0.242, 5.255, 21.002], [0.966, 8.856, 21.9], [6.392, 0.155, 19.646], [0.716, 7.014, 14.282], [8.85, 1.972, 17.755], [7.825, 3.606, 18.031], [6.418, 9.74, 11.939], [7.02, 7.163, 9.757], [9.78, 3.656, 13.918], [5.569, 9.69, 16.74], [4.654, 6.948, 15.764], [2.966, 2.976, 17.229], [5.856, 9.352, 14.214], [8.045, 10.35, 15.613], [1.47, 7.871, 16.205], [4.488, 3.767, 14.691], [2.404, 2.682, 14.762], [1.614, 6.402, 12.018], [4.187, 7.476, 12.969], [3.6, 9.068, 15.363], [7.512, 5.412, 10.236], [8.36, 2.758, 14.967], [0.774, 10.306, 13.031]]}, "structure_after_r2SCAN": {"cell_angstrom": [10.5, 10.5, 29.0], "elements": "O O O Si O O Si Si O O O O O O Si O O Si Si O O O Si O O Si Si Si Si O O O Si Si O O O O O O O O O Si O Si O O O O O O Si Si Si O Si O Si O Si O O Si O Si Si O O O O O O O Hf Hf O O O Hf O O O Hf O Hf Hf O O O O Hf O Hf O O Hf O Hf O Hf O O Hf O Hf O O O O O O Hf O O O O Hf Hf Hf O O O O O Hf O Hf O O O Hf Hf Hf O O Hf O Hf O O O O O Th O Mg Th Mg Mg O O O O O O O Th O O Th O O Mg", "tags": "01010100010011000111100111110000001010000111001100110011100000001111001121211112211112222111111121111222212212222111221122211112121121122122112111111111111111111111", "positions_angstrom": [[1.491, 1.993, 8.918], [8.766, 3.517, 11.838], [9.067, 2.102, 5.412], [6.533, 10.32, 15.399], [9.126, 8.83, 7.57], [9.526, 6.105, 11.875], [10.117, 4.784, 8.294], [3.852, 3.66, 6.581], [1.049, 8.034, 7.636], [5.565, 8.304, 10.0], [8.272, 7.332, 5.569], [5.706, 0.946, 8.139], [7.487, 2.179, 9.83], [0.361, 10.15, 8.99], [5.2, 6.271, 7.196], [8.322, 10.027, 5.374], [3.523, 3.583, 8.141], [0.698, 0.93, 9.872], [2.066, 4.803, 11.759], [7.848, 7.968, 11.368], [10.182, 8.594, 12.55], [2.605, 4.09, 5.669], [10.39, 8.672, 8.572], [1.719, 0.448, 11.096], [2.032, 8.912, 13.691], [8.438, 2.014, 11.153], [7.873, 5.843, 15.024], [8.839, 4.92, 10.952], [1.323, 4.971, 6.043], [8.034, 4.657, 5.766], [4.728, 7.453, 6.19], [4.507, 6.543, 8.643], [7.152, 0.854, 8.89], [3.943, 8.838, 6.486], [3.049, 7.765, 10.41], [4.949, 4.838, 6.491], [10.039, 4.651, 9.863], [9.481, 3.463, 7.59], [6.614, 1.457, 5.693], [8.233, 0.871, 7.671], [0.058, 4.29, 5.304], [7.358, 10.108, 9.822], [2.067, 4.243, 10.257], [4.179, 8.012, 9.29], [1.112, 4.947, 7.671], [1.286, 8.006, 6.024], [9.92, 1.486, 10.666], [3.628, 2.18, 10.387], [4.82, 10.1, 6.059], [6.773, 6.34, 7.457], [6.016, 1.292, 14.906], [10.021, 7.833, 9.903], [9.26, 3.594, 5.973], [5.319, 1.043, 6.549], [2.685, 3.023, 9.385], [4.383, 10.332, 11.254], [3.298, 0.966, 11.42], [9.29, 6.03, 7.654], [9.034, 8.709, 5.945], [0.013, 8.662, 5.296], [8.076, 6.075, 6.573], [2.578, 8.879, 5.635], [1.52, 6.485, 5.546], [8.101, 0.973, 6.048], [7.373, 4.914, 16.327], [3.246, 6.961, 11.779], [9.431, 7.7, 11.443], [9.406, 5.598, 14.551], [3.565, 8.89, 8.065], [4.25, 2.17, 6.153], [0.338, 1.342, 14.193], [7.767, 1.039, 12.222], [7.224, 5.56, 22.813], [0.777, 3.739, 15.696], [4.512, 5.797, 22.913], [5.013, 9.801, 19.036], [0.38, 0.385, 17.105], [1.095, 2.523, 18.465], [6.726, 5.264, 13.974], [4.628, 1.894, 22.952], [8.536, 0.445, 22.955], [3.18, 4.146, 19.704], [5.035, 5.186, 17.824], [1.8, 8.043, 18.063], [2.864, 0.725, 15.71], [7.293, 7.487, 22.126], [1.73, 3.753, 21.344], [5.59, 7.51, 23.346], [0.31, 3.677, 22.932], [1.402, 10.559, 19.405], [9.916, 4.785, 18.135], [9.53, 1.21, 15.771], [1.267, 3.922, 12.818], [2.366, 0.98, 17.665], [8.775, 1.493, 20.541], [2.617, 5.756, 14.412], [9.886, 9.268, 22.748], [5.064, 7.69, 18.616], [3.972, 5.998, 19.296], [7.701, 6.759, 18.424], [10.147, 1.203, 19.02], [8.352, 8.245, 23.519], [8.639, 6.37, 20.982], [9.502, 5.297, 22.507], [6.019, 2.144, 21.519], [1.316, 4.246, 17.513], [3.042, 2.304, 21.871], [5.222, 5.584, 21.098], [3.184, 9.495, 17.665], [2.658, 5.21, 22.35], [3.307, 0.186, 23.112], [8.811, 9.201, 21.038], [6.714, 4.066, 21.365], [3.693, 5.303, 11.915], [3.788, 9.865, 20.736], [2.301, 6.019, 17.872], [10.585, 6.957, 22.992], [4.501, 9.124, 22.582], [6.225, 6.792, 17.139], [4.857, 3.11, 18.348], [4.959, 3.844, 23.427], [5.82, 0.205, 23.073], [8.347, 3.484, 22.411], [6.205, 2.766, 17.032], [10.475, 7.954, 18.668], [9.418, 6.421, 19.147], [2.624, 7.388, 19.909], [9.713, 1.989, 22.289], [4.113, 1.251, 18.725], [0.534, 0.539, 22.9], [7.544, 7.302, 15.594], [6.522, 3.18, 15.12], [7.156, 0.304, 21.447], [4.595, 5.805, 14.076], [6.724, 3.817, 19.434], [3.205, 7.537, 22.808], [2.015, 0.408, 21.379], [3.177, 1.444, 12.934], [1.622, 7.015, 21.601], [6.127, 8.958, 21.179], [0.678, 2.061, 20.827], [0.435, 5.369, 20.808], [1.164, 8.984, 21.715], [6.57, 0.295, 19.461], [0.801, 7.048, 14.214], [8.999, 2.039, 17.606], [7.988, 3.696, 17.838], [6.426, 9.708, 11.864], [7.017, 7.079, 9.759], [9.97, 3.664, 13.922], [5.714, 9.719, 16.7], [4.764, 7.02, 15.615], [3.122, 3.069, 17.044], [5.882, 9.425, 14.164], [8.151, 10.336, 15.512], [1.632, 7.941, 16.078], [4.633, 3.817, 14.51], [2.588, 2.723, 14.633], [1.653, 6.438, 11.95], [4.292, 7.538, 12.844], [3.68, 9.14, 15.234], [7.518, 5.344, 10.229], [8.491, 2.783, 14.889], [0.83, 10.31, 12.96]]}, "run_times": ["melt and quench of 2 cells with the learned potential PET-MAD, 64 runs (164 atoms): 2,047 to 6,307 s each on 4 vCPUs (AMD EPYC, Intel Xeon).", "r²SCAN relaxation, 128 runs (164 atoms): 174 to 1,179 s each on 16 vCPUs (AMD EPYC, Intel Xeon).", "HSE06 single point, 4 runs (164 atoms): 700 to 747 s each on 16 vCPUs (AMD EPYC)."]}